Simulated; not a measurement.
{"formula": "TiN", "space_group": "Fm-3m", "property": "relaxed structure and ground state", "method": {"name": "revPBE+D3", "program": "dft", "in_general": "The crystal is relaxed with density functional theory in a plane-wave PAW code, using revPBE+D3, with spin. That is revPBE, a GGA functional, with the D3(BJ) correction for dispersion forces. DFT starts from a learned potential's guess (PET-MAD or PET-OMat) where that lies near the starting structure, and from the starting structure too where the guess goes far. A few collinear magnetic orders are tried wherever a moment survives, and the relaxation keeps the starting symmetry unless such an order lowers it. All this is at 0 K, for perfectly ordered crystals, without zero-point energy, spin–orbit coupling or a Hubbard U."}, "values": {"volume_Å3_per_atom": 9.16, "density_g_per_cm3": 5.61, "formation_energy_eV_per_atom": -1.867, "band_gap_eV": 0.0, "magnetic_order": "none"}, "structure": {"cell": {"a": 4.185}, "sites": [["Ti", "4a", 0, 0, 0], ["N", "4b", 0.5, 0.5, 0.5]], "relaxed_in": "revPBE+D3", "starting_structure": "a measured one from the Crystallography Open Database", "before_relaxation": {"space_group": "Fm-3m", "cell": {"a": 4.238}, "sites": [["Ti", "4a", 0, 0, 0], ["N", "4b", 0.5, 0.5, 0.5]]}}, "measured": ["Measured at an unlisted temperature: a = 4.238 Å (Acta Chemica Scandinavica, 1954; COD 1100036). The relaxed volume is 3.7% smaller."], "notes_on_the_results": {"notes": ["Relaxed TiN: space group Fm-3m, 2 atoms in the primitive cell, 9.16 Å³ per atom, 5.61 g/cm³", "Neighbours: Ti has 6 N at 2.09 Å and 12 Ti at 2.96 Å [TiN₆ octahedron]. N has 6 Ti at 2.09 Å.", "Formation energy: −1.867 eV per atom, from ω-Ti (space group P6/mmm; revPBE+D3 puts this form 19 meV per atom lower than hcp Ti) and N₂ molecules.", "Magnetism: no moments. No lower state came from starting with parallel spins.", "Band gap (revPBE+D3): none, so it is a metal. The density of states at the Fermi level, averaged over about 0.1 eV, is 0.40 per eV per atom."]}, "run_times": {"this_calculation": ["revPBE+D3 single point, 4 runs (2 atoms): from 1 s (14×14×14 k-mesh, light settings) to 3 s (14×14×14 k-mesh, spin-polarised, light settings) on 4 vCPUs (Intel Xeon), summing to 8 s.", "revPBE+D3 relaxation, 2 runs (2 atoms): 3 s (22×22×22 k-mesh, 3 steps) and 9 s (17×17×17 k-mesh, 5 steps) on 4 vCPUs (Intel Xeon).", "revPBE+D3 single point with band energies (2 atoms, 13×13×13 k-mesh, bands at 332 k-points): 1 s on 4 vCPUs (Intel Xeon).", "s-dftd3, D3 dispersion energies at several volumes (2 atoms): 2 s on 4 vCPUs (AMD EPYC).", "Together these used 92 vCPU-seconds."]}}